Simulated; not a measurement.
{"formula": "Tl", "space_group": "Im-3m", "property": "plasma frequency and Fermi velocity", "method": {"name": "r²SCAN", "program": "The DFT code and BoltzTraP2 26.3.1", "known_error": "In our tests on 28 metals, its plasma frequencies missed the measured ones by 13% in the median and were mostly too high, most of all in the magnets Fe and FeSn, at 1.7 and 2.6 times the measured."}, "notes": ["BoltzTraP2 interpolated the bands from 220 irreducible k-points. The sums over the Fermi surface are at 300 K, without spin–orbit coupling. The plasma frequency is Drude's, unscreened. All electrons are taken to have one mean free path λ, which isn't calculated. Correlations that make electrons heavier are left out."], "values": {"plasma_frequency_eV": 8.37, "rms_fermi_velocity_1e5_m_per_s": 13.3, "resistivity_times_mean_free_path_1e-16_ohm_m2": 9.67}, "structure": {"cell": {"a": 3.919}, "sites": [["Tl", "2a", 0, 0, 0]], "relaxed_in": "r²SCAN", "starting_structure": "a calculated one from the Materials Project"}, "ground_state": {"method": "r²SCAN", "program": "dft", "energy_above_hull_meV_per_atom": 5, "magnetic_order": "none"}, "notes_on_the_results": {"notes": ["On their own k-mesh, these sums have 0.45 states per eV and atom at the Fermi level.", "The remaining notes are on the crystal's structure and ground state.", "r²SCAN puts another form of this element lower, and its energy above the hull is measured from that."]}, "run_times": {"this_property": ["r²SCAN single point with band energies, 3 runs (1 atom, 12×12×12 k-mesh): from 4 s (bands at 104 k-points) to 5 s (bands at 320 k-points) on 4 vCPUs (AMD EPYC), summing to 14 s.", "BoltzTraP2, band interpolation and Boltzmann transport, 2 runs (1 atom, 2 bands): 5 s (104 irreducible k-points) and 6 s (220 irreducible k-points) on 4 vCPUs (AMD EPYC).", "Together these used 1.7 vCPU-minutes."]}}